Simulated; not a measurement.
{"title": "Selective deposition: Ru(tmm)(CO)₃ [tricarbonyl(trimethylenemethane)ruthenium] on a layer of the inhibitor SiMe₂(tBu)(NMe₂) [(tert-butyl)(dimethylamino)dimethylsilane] on bare Ru(0001)", "layer": {"each_molecule_binds_by": "SiMe₂(tBu)(NMe₂) → SiC₈H₂₀N* + ½ H₂", "molecules_in_the_full_cell": 3, "molecules_per_nm2": 1.9, "note": "The layer is taken as given here, whether or not it would form and last at a process's temperature."}, "notation": "A star marks what is bound to the surface, and an inhibitor's group is written as its formula in square brackets.", "series": [{"series": "Selective deposition: Ru(tmm)(CO)₃ [tricarbonyl(trimethylenemethane)ruthenium] on a layer of SiMe₂(tBu)(NMe₂) [(tert-butyl)(dimethylamino)dimethylsilane] on each surface", "what_changes": "the surface"}, {"series": "Selective deposition: each precursor on a layer of SiMe₂(tBu)(NMe₂) [(tert-butyl)(dimethylamino)dimethylsilane] on bare Ru(0001)", "what_changes": "the precursor"}, {"series": "Selective deposition: Ru(tmm)(CO)₃ [tricarbonyl(trimethylenemethane)ruthenium] on a layer of each inhibitor on bare Ru(0001)", "what_changes": "the inhibitor"}], "method": {"slab": "The slab was cut from the bulk crystal, with 4 atomic layers. The lowest 2 are held at the bulk's places. Its pattern was then repeated in a wider cell. Learned potentials proposed the layer's packing. For this record DFT relaxed all but the 50 held atoms of the slab's 190 (Ru₁₀₀Si₃C₂₄H₆₀N₃), in a periodic cell of 13.49 by 13.49 Å at 120° (1.57 nm²) that is 30 Å high. Those atoms and that height are the full layer's.", "dft": "Plane-wave PAW DFT, with a cutoff of 540 eV (around which the plane waves fade out), a 2×2 mesh of k-points shifted from Γ by 0.5 and 0.5 of a step, Gaussian smearing of 0.2 eV and a dipole correction. Each gas is one molecule in a box, at the same cutoff. Structures were converged on r²SCAN+rVV10's own forces, to 0.05 eV/Å, or at worst 0.1, unless a doubt says otherwise, by our optimiser, in which a learned potential only chooses the next point. Each energy is then a single point with a search for lower electronic states, magnetic ones included. The values in optB88-vdW and rev-vdW-DF2 are such single points on r²SCAN+rVV10's structures, and not those methods' own minima or saddles.", "search": "The structures were proposed by the potential PET-MAD (PET-MAD-S 1.6, learned from r²SCAN without spin), with D3(BJ) added. For binding, the whole precursor was dropped on the layer from up to 30 starts, and the lowest were briefly annealed with the layer. A reaction's own start counts as bound too, unless the potential's way in to it has a hump that would hinder it. A lower start behind such a hump is noted, or listed as a reaction if it binds by over 1.8 eV. Each search's energies count from the lowest, in DFT, of a few forms of the layer alone, among them any lower one that it had itself made. These reactions were searched, unless a note says otherwise: up to three sorts with the face itself, at the roomiest places that the layer leaves, and the likeliest of a few sorts of attack on the inhibitor. For each, the precursor was lowered into the layer from up to 30 starts, held with its bonds half made, and annealed. The lowest structures were climbed to saddles, or scanned along those bonds. Where the top was low, the precursor was also drawn back out by stages, to look for a higher point on its way in. DFT then converged the best path's top and its products, but didn't follow the path between them. A saddle has a negative curvature in DFT along the reacting bonds, and may have soft unstable motions besides. Where none was reached, the top is a structure that springs held, without the springs' energy, which can lie above or below the true saddle. Where the way in has a top too, the values are for the one whose free energy at 500 K is estimated to be higher, and each rate takes whichever is higher by its own method and temperature. A second learned potential also annealed some of the best structures, and its structure is used where DFT found that clearly lower. A lower pose or path, or another reaction altogether, may exist.", "states": "All of these are r²SCAN+rVV10's, unless a key names another method. An atom's number is its place in the cell, and a bonded neighbour is any atom within about 1.3 times the sum of the covalent radii, which at a saddle can be a mere contact. Energies count from the surface before the step, with any arriving gas far away. The dipole is the whole cell's, and is positive where its positive end is on top. The room above a site is the mean distance to the inhibitors' nearest heavy atom from points 1.5, 3 and 4.5 Å above it, each counted up to 6 Å. Positions are those of the precursor and the atoms that hold it, with the vacuum along +z.", "rates": "Rates are by transition-state theory, from each named method's energies on r²SCAN+rVV10's structures, with a value for each temperature. The spread is the range of the methods' logarithms. rev-vdW-DF2 and optB88-vdW are close kin, so their agreement shows little. Gases are ideal, with their translation, rigid rotation, symmetry number and spin. Estimated vibrations come from a rule of ours, which turns a gas's rigid motions into soft vibrations and is fitted to calculated ones, so their prefactors are only typical ones. On 919 calculated states, most of them outside that fit, it misses the free energy's thermal part by 12% on average (about 13-fold in a rate at 280 °C), and by far more with bulky ligands, so it's shifted to match a like calculated state where there is one. For a bulky precursor that is bonded or reacting on an insulator's layer, that shift instead comes from fits of ours to how tightly its structure is held, made on about 4,000 calculated states. With each face left out in turn, they miss those states' thermal part by 5% on average (about threefold in a rate at 250 °C). They're less sure in the most crowded states, and at a top that is no saddle. On a conductor's layer the same fits are used, and are less sure, since they were made on insulators. They're corrected there by half of their mean miss on the clean face, for that precursor or else for others. Every site is taken to cover 0.2 nm², to match the calculated one, to ignore its neighbours and to trap each molecule that strikes it while it's empty. Desorption follows from that by detailed balance. “At once” marks a constant over kT/h, about 10¹³ s⁻¹, where this theory fails and no spread is given. A reaction's rate is how fast an unreacted site is converted for good, if that were its only reaction. A product can fall back until its by-product leaves, or until a further step uses it up, which is assumed to take a second. Only the time that a site spends unreacted is counted, unless a reaction's note says otherwise, so a rate can exceed that step's. A reaction with no barrier, whose product lies below the bound molecule, is taken straight from the gas, with no wait as that molecule, so its rate is an upper limit. An H atom that splits off an arriving molecule on a metal is assumed not to return. The rate includes the wait for a molecule, so it can't exceed the collisions, and methods that all reach that limit may still differ on the barrier. Tunnelling, other conformers and a weakly bound molecule's free gliding are left out, so the spread isn't the whole error. These are single steps on an ideal face, and not rates of growth. An unbonded top on the way in has a loose molecule's estimate, plus 0.14 eV at 500 K, which is the mean excess of six such tops' own vibrations on oxides."}, "known_errors": ["This method's transition states missed our check against measurements: r²SCAN+rVV10 put 18 of 19, mostly of small molecules on silicon and metals, lower against the gas than experiments do, and was off by 0.38 eV on average (76% of their mean size, or 3.7 decades in a rate at 250 °C), and rev-vdW-DF2 by 0.30 eV (59%). A second check judged r²SCAN+rVV10's mean errors by pass marks that we fixed beforehand. Its measurements are mostly of small molecules, and its desorptions mostly of weakly bound ones, near 200 K. The 55 free-energy barriers to desorption from metals were 22% off, mostly too high, which passes, but is no better than guessing one value for all (rev-vdW-DF2 was 30% off, mostly too low, and misses). Without Au and Ag r²SCAN+rVV10's error is 32%, which would miss. The 31 on bare oxides and graphite were 18% off, which passes (rev-vdW-DF2 was 29% off, and misses). The 20 prefactors of desorption were 1.5 decades off, mostly too high, which only just passes, but is no better than guessing one value for all. The 16 free-energy barriers to a first reaction on metals were 26% off, mostly too low, which misses (rev-vdW-DF2 was 26% off, mostly too low, and misses). The 14 free-energy barriers to a layer's decomposition on metals were 51% off, mostly too high, which misses, and is no better than guessing one value for all (rev-vdW-DF2 was 50% off, and misses). The worst was four times too high, in a perfect layer that left its fragments no free site, and 3 more layers gave no value. The 10 chances that a precursor reacts at a collision were 4.2 decades off, too high in 8, which misses, and is no better than guessing one value for all (rev-vdW-DF2 was 4.0 decades off, too high in 8, and misses). About half of those references are our estimates from the dose that saturates a face, whereas the calculation is for its best site. The 12 chances that H₂ or CH₄ reacts at a collision with a metal were 1.6 decades off, too high in 12, which passes (rev-vdW-DF2 was 1.0 decades off, too high in 10, and passes). The 43 full layers' densities were 27% off, which misses. On metals the outcome was right for 42 of 43 molecules that react on heating, and 18 of 27 that leave whole, which misses. Another 5 of its slowest cases hadn't ended. No rate was checked for a precursor of Mo, Ru or Hf, on a native oxide, or for any precursor on a layer.", "The layer is one packing in a small periodic cell, on an ideal slab, and a missing molecule repeats in every cell. A real layer has a range of gaps, and boundaries and dirt, and can spread aside to make room. A co-reactant can also change it, as by hydrolysing a silane's remaining ligands. So these numbers don't say whether a real film grows. No barrier in a layer has been checked against a measurement.", "Forty cases on layers were searched again, from another seed and with twice the effort. In r²SCAN+rVV10, 76 bound states moved by 0.06 eV on average (5% of the binding), and three were lower by 0.2 to 0.9 eV. 126 reactions' tops moved by 0.15 eV (13% of their mean distance from the gas's level): 12 were lower by 0.2 to 1.3 eV, and 14 higher by 0.2 to 1.0. So the fastest rate at 250 °C moved over a hundredfold on 17 of 75 faces. Both searches share their potentials and their rules for sites, and can miss the same path.", "Outside the rates, energies are electronic ones, extrapolated to no smearing, with no zero-point, thermal or entropy terms and no spin–orbit coupling. They hold for this slab and coverage, and the slab's size wasn't varied for this case.", "These are calculated steps on ideal slabs, and no forecast of whether or where a film grows, even where the methods agree. A rule that we built on such steps called 22 of 50 published cases of selective deposition rightly (44%), where always saying “no selectivity” gets 25."], "on_the_full_layer": {"the_layer_alone": {"room_above_the_roomiest_site_Å": 2.9, "work_function_eV": 3.06, "dipole_e_Å": 1.83}, "binding": {"value": {"quantity": "adsorption energy of the whole precursor, which is negative where it binds", "eV": {"r²SCAN+rVV10": -0.63, "optB88-vdW": -0.79, "rev-vdW-DF2": -0.54}, "agreement": "The slab's 3 methods with dispersion agree on the sign, and span 0.25 eV, or 40% of r²SCAN+rVV10's value."}, "held_by": "no bond or hydrogen bond, going by distances", "shortest_distances_Å": {"its O to an inhibitor's H": 2.59}, "height_of_its_Ru_above_the_undisturbed_layer's_highest_heavy_atom_Å": 1.4, "bader_charge_of_the_bound_molecule_e": -0.01, "notes_on_the_results": {"doubts": ["The whole precursor binds more strongly once it has entered between the inhibitors, which is listed as a reaction."]}}, "reactions": [{"sort": "scission of its Ru–CO bond", "equation": "Ru(tmm)(CO)₃ → Ru(tmm)(CO)₂* + CO*"}, {"sort": "scission of one of its C–H bonds", "equation": "Ru(tmm)(CO)₃ → C₇H₅O₃Ru* + H*, by C–H scission", "outcome": "DFT converged a saddle.", "doubts": ["Some of these results are doubtful; see the notes after them."], "values": [{"quantity": "energy of the saddle, from the layer and the gas apart", "eV": {"r²SCAN+rVV10": 0.76, "optB88-vdW": 1.01, "rev-vdW-DF2": 1.14}, "agreement": "The slab's 3 methods with dispersion agree on the sign, and span 0.38 eV, or 50% of r²SCAN+rVV10's value."}, {"quantity": "barrier, from the bound precursor to the saddle", "eV": {"r²SCAN+rVV10": 1.38, "optB88-vdW": 1.8, "rev-vdW-DF2": 1.67}, "agreement": "The slab's 3 methods with dispersion span 0.42 eV, or 30% of r²SCAN+rVV10's value."}, {"quantity": "that top less the same reaction's on the clean face, each from its own reactants apart, in its own cell and at its own best site, which needn't be the same one", "eV": {"r²SCAN+rVV10": 4.67, "optB88-vdW": 3.9, "rev-vdW-DF2": 4.41}, "agreement": "The slab's 3 methods with dispersion agree on the sign, and span 0.77 eV, or 16% of r²SCAN+rVV10's value."}, {"quantity": "reaction energy with all the products on the surface, from the layer and the gas apart", "eV": {"r²SCAN+rVV10": -0.27, "optB88-vdW": 0.05, "rev-vdW-DF2": 0.17}, "agreement": "The slab's 3 methods with dispersion disagree on the sign, and span 0.44 eV, or 163% of r²SCAN+rVV10's value."}], "states": [{"state": "the reaction's top", "energy_eV": 0.76, "lengths_Å": {"C192–H196": 1.47, "H196–Ru97": 1.68, "C192–Ru92": 2.16}, "height_of_its_Ru_above_the_undisturbed_layer's_highest_heavy_atom_Å": -1.3, "bonded_neighbours_Å": {"Ru92": "C192 2.16, C193 2.46, 9 Ru at 2.61 to 2.79", "Ru97": "H196 1.68, C192 2.07, 9 Ru at 2.60 to 2.79", "C192": "H197 1.15, C193 1.46, Ru97 2.07, Ru92 2.16, Ru93 2.26", "H196": "Ru97 1.68"}, "bader_charges_e": {"Ru92": 0.11, "Ru97": 0.09, "C192": -0.37, "H196": -0.04}, "work_function_eV": 3.84, "dipole_e_Å": 1.13}, {"state": "the products on the surface", "energy_eV": -0.27, "lengths_Å": {"C192–H196": 3.0, "H196–Ru97": 1.82, "C192–Ru92": 2.13}, "height_of_its_Ru_above_the_undisturbed_layer's_highest_heavy_atom_Å": -1.5, "bonded_neighbours_Å": {"Ru92": "C192 2.13, C193 2.42, 9 Ru at 2.59 to 2.80", "Ru97": "H196 1.82, C192 2.03, 9 Ru at 2.62 to 2.80", "C192": "H197 1.17, C193 1.46, Ru97 2.03, Ru92 2.13, Ru93 2.23", "H196": "Ru97 1.82, Ru77 1.92, Ru76 1.93"}, "bader_charges_e": {"Ru92": 0.12, "Ru97": 0.21, "C192": -0.44, "H196": -0.28}, "work_function_eV": 3.84, "dipole_e_Å": 1.13}], "positions_Å": {"the reaction's top": "Ru92 5.43 7.75 12.38; Ru93 2.72 7.75 12.31; Ru97 4.06 10.18 12.38; Ru191 4.89 8.97 16.88; C192 4.12 8.69 13.81; C193 5.11 8.22 14.78; C194 4.78 7.14 15.69; C195 6.27 9.01 15.15; H196 4.02 10.14 14.06; H197 3.12 8.23 14.14; H198 5.54 6.42 15.94; H199 3.80 6.71 15.57; H200 7.21 8.50 15.34; H201 6.39 9.99 14.68; C202 3.39 8.56 17.98; O203 2.58 8.24 18.74; C204 4.90 10.79 17.46; O205 4.94 11.84 17.95; C206 6.29 8.35 17.96; O207 7.15 7.99 18.64"}, "notes_on_the_results": {"doubts": ["Its saddle wasn't followed down to the reactants and the products.", "The search moved inhibitors by up to 3.7 Å across the face, and the energies include that. No barrier to those moves was calculated, so the layer may block more than this shows."]}}, {"sort": "the whole precursor's entry between the inhibitors, to bind there", "equation": "Ru(tmm)(CO)₃ → Ru(tmm)(CO)₃*, between the inhibitors"}], "not_searched": ["No attack on the inhibitor was searched, since none of the usual sorts suits it and this precursor."], "rates": {"celsius": [150, 250, 350], "gas_pressure_Pa": 10, "log10_collisions_with_a_site_per_second": [4.2, 4.2, 4.1], "the_whole_molecule": {"vibrations": "estimated", "entropy_of_adsorption_J_per_mol_K_at_250_C_and_1_bar": -184, "desorption": {"log10_prefactor_per_second_at_250_C": 17.6, "arrhenius_activation_energy_eV_at_250_C": {"r²SCAN+rVV10": 0.51, "optB88-vdW": 0.67}, "log10_rate_constant_per_second": {"r²SCAN+rVV10": [11.4, 12.6, "at once"], "rev-vdW-DF2": [12.5, "at once", "at once"], "optB88-vdW": [9.5, 11.1, 12.1], "spread": [3.0, null, null]}}, "log10_share_of_sites_taken_if_it_did_not_react": {"r²SCAN+rVV10": [-7.2, -8.4, -9.3], "rev-vdW-DF2": [-8.2, -9.3, -10.0], "optB88-vdW": [-5.3, -6.9, -8.0], "spread": [2.9, 2.4, 2.0]}}, "reactions": [{"equation": "Ru(tmm)(CO)₃ → Ru(tmm)(CO)₂* + CO*"}, {"equation": "Ru(tmm)(CO)₃ → C₇H₅O₃Ru* + H*, by C–H scission", "note": "By r²SCAN+rVV10 at 150 °C its H could return within a second, so its rate holds only if that H is carried off.", "vibrations": "estimated", "over_its_transition_state_from_the_bound_molecule": {"log10_prefactor_per_second_at_250_C": 11.7, "arrhenius_activation_energy_eV_at_250_C": {"r²SCAN+rVV10": 1.17, "rev-vdW-DF2": 1.46, "optB88-vdW": 1.58}, "log10_rate_constant_per_second": {"r²SCAN+rVV10": [-2.3, 0.4, 2.2], "rev-vdW-DF2": [-5.7, -2.4, -0.1], "optB88-vdW": [-7.2, -3.6, -1.1], "spread": [4.9, 4.0, 3.3]}}, "log10_reverse_rate_constant_per_second": {"r²SCAN+rVV10": [0.6, 2.9, 4.5], "rev-vdW-DF2": [1.4, 3.6, 5.0], "optB88-vdW": [1.5, 3.6, 5.1], "spread": [0.9, 0.7, 0.6]}, "log10_chance_that_a_colliding_molecule_reacts_before_it_leaves": {"r²SCAN+rVV10": [-13.7, -12.2, -11.2], "rev-vdW-DF2": [-18.2, -15.9, -14.2], "optB88-vdW": [-16.7, -14.6, -13.2], "spread": [4.5, 3.7, 3.0]}, "log10_rate_per_site_per_second_if_it_were_the_only_reaction": {"r²SCAN+rVV10": [-9.5, -8.1, -7.1], "rev-vdW-DF2": [-14.0, -11.7, -10.1], "optB88-vdW": [-12.5, -10.5, -9.1], "spread": [4.5, 3.6, 3.0]}}, {"equation": "Ru(tmm)(CO)₃ → Ru(tmm)(CO)₃*, between the inhibitors"}]}}, "on_the_layer_with_one_molecule_missing": {"the_layer_alone": {"room_above_the_roomiest_site_Å": 5.0, "work_function_eV": 3.44, "dipole_e_Å": 1.51}, "binding": {"value": {"quantity": "adsorption energy of the whole precursor, which is negative where it binds", "eV": {"r²SCAN+rVV10": -3.33, "optB88-vdW": -2.54, "rev-vdW-DF2": -2.72}, "agreement": "The slab's 3 methods with dispersion agree on the sign, and span 0.79 eV, or 24% of r²SCAN+rVV10's value."}, "held_by": "bonding of its C to the face's Ru, bonding of its Ru to the face's Ru and bonding of its O to the face's Ru", "shortest_distances_Å": {"its Ru to the face's Ru": 2.59, "its C to the face's Ru": 2.0}, "height_of_its_Ru_above_the_undisturbed_layer's_highest_heavy_atom_Å": -3.5, "bader_charge_of_the_bound_molecule_e": -1.54}, "reactions": [{"sort": "scission of its Ru–CO bond", "equation": "Ru(tmm)(CO)₃ → Ru(tmm)(CO)₂* + CO*", "outcome": "DFT converged a saddle. On the way in between the inhibitors, the potential found no hump that lay above both its own top of the reaction and a level 1.1 eV under the gas. That top lies below the bound precursor, so no barrier from there was found.", "doubts": ["Some of these results are doubtful; see the notes after them."], "values": [{"quantity": "energy of the saddle, from the layer and the gas apart", "eV": {"r²SCAN+rVV10": -3.72, "optB88-vdW": -3.15, "rev-vdW-DF2": -3.17}, "agreement": "The slab's 3 methods with dispersion agree on the sign, and span 0.57 eV, or 15% of r²SCAN+rVV10's value."}, {"quantity": "that top less the same reaction's on the clean face, each from its own reactants apart, in its own cell and at its own best site, which needn't be the same one", "eV": {"r²SCAN+rVV10": 0.21, "optB88-vdW": 0.0, "rev-vdW-DF2": 0.17}, "agreement": "The slab's 3 methods with dispersion span 0.21 eV, or 100% of r²SCAN+rVV10's value."}, {"quantity": "reaction energy with all the products on the surface, from the layer and the gas apart", "eV": {"r²SCAN+rVV10": -4.01, "optB88-vdW": -3.45, "rev-vdW-DF2": -3.48}, "agreement": "The slab's 3 methods with dispersion agree on the sign, and span 0.56 eV, or 14% of r²SCAN+rVV10's value."}], "states": [{"state": "the reaction's top", "energy_eV": -3.72, "lengths_Å": {"Ru161–C172": 2.54, "Ru161–Ru91": 2.81, "C172–Ru96": 2.33}, "height_of_its_Ru_above_the_undisturbed_layer's_highest_heavy_atom_Å": -3.5, "bonded_neighbours_Å": {"Ru91": "C172 1.99, 10 Ru at 2.65 to 2.81", "Ru96": "C172 2.33, 9 Ru at 2.56 to 2.77", "Ru161": "C174 2.00, C163 2.08, C176 2.12, C165 2.21, C162 2.23, C164 2.25, Ru87 2.63, Ru91 2.81, Ru86 2.84", "C172": "O173 1.23, Ru91 1.99, Ru92 2.10, Ru96 2.33"}, "bader_charges_e": {"Ru91": 0.1, "Ru96": 0.16, "Ru161": 0.67, "C172": 0.49}, "work_function_eV": 3.63, "dipole_e_Å": 1.32}, {"state": "the products on the surface", "energy_eV": -4.01, "lengths_Å": {"Ru161–C172": 3.56, "Ru161–Ru91": 3.13, "C172–Ru96": 2.11}, "height_of_its_Ru_above_the_undisturbed_layer's_highest_heavy_atom_Å": -3.6, "bonded_neighbours_Å": {"Ru91": "C172 2.06, 10 Ru at 2.67 to 3.13", "Ru96": "C172 2.11, 9 Ru at 2.62 to 2.79", "Ru161": "C176 1.98, C163 2.08, C174 2.13, C165 2.21, C164 2.21, C162 2.25, Ru86 2.60, Ru87 2.66, Ru91 3.13, Ru82 3.14", "C172": "O173 1.21, Ru91 2.06, Ru92 2.10, Ru96 2.11"}, "bader_charges_e": {"Ru91": 0.09, "Ru96": 0.16, "Ru161": 0.64, "C172": 0.57}, "work_function_eV": 3.69, "dipole_e_Å": 1.27}], "notes_on_the_results": {"doubts": ["Its saddle wasn't followed down to the reactants and the products."]}}, {"sort": "the reaction of a pose as DFT relaxed it", "equation": "Ru(tmm)(CO)₃ → its products* (Ru–C parted)", "outcome": "A pose that the learned potential had reached from the gas, with springs keeping the precursor whole, reacted as DFT relaxed it. No barrier before that pose was searched for.", "values": [{"quantity": "reaction energy with all the products on the surface, from the layer and the gas apart", "eV": {"r²SCAN+rVV10": -3.68, "optB88-vdW": -3.18, "rev-vdW-DF2": -3.09}, "agreement": "The slab's 3 methods with dispersion agree on the sign, and span 0.59 eV, or 16% of r²SCAN+rVV10's value."}], "states": [{"state": "the products on the surface", "energy_eV": -3.68, "height_of_its_Ru_above_the_undisturbed_layer's_highest_heavy_atom_Å": -3.5, "bonded_neighbours_Å": {"Ru161": "C174 2.00, C163 2.08, C172 2.12, C162 2.20, C165 2.23, C164 2.24, Ru87 2.62, Ru91 2.72, Ru86 3.14"}, "bader_charges_e": {"Ru161": 0.67}, "work_function_eV": 3.67, "dipole_e_Å": 1.27}], "positions_Å": {"the products on the surface": "Ru83 5.42 3.09 12.33; Ru86 9.46 5.47 12.60; Ru87 6.72 5.41 12.29; Ru91 8.13 7.78 12.36; Ru92 5.35 7.74 12.39; Ru96 6.72 10.13 12.31; Ru161 7.27 6.50 14.61; C162 5.89 7.08 16.22; C163 7.22 6.78 16.67; C164 8.24 7.68 16.24; C165 7.56 5.41 16.53; H166 5.11 6.35 16.38; H167 5.58 8.11 16.14; H168 9.27 7.41 16.40; H169 8.01 8.74 16.16; H170 8.59 5.10 16.68; H171 6.80 4.66 16.70; C172 6.75 8.38 13.80; O173 6.61 9.49 14.40; C174 6.28 4.84 14.14; O175 5.73 3.84 14.57; C176 9.98 5.47 14.37; O177 10.46 5.45 15.44"}}], "not_searched": ["No further reaction was searched, since in the learned potential the precursor reacts freely with the face itself."], "note_on_the_rates": "The bound precursor hardly leaves at these temperatures, so its metal is taken up however slowly it then reacts.", "rates": {"celsius": [150, 250, 350], "gas_pressure_Pa": 10, "log10_collisions_with_a_site_per_second": [4.2, 4.2, 4.1], "the_whole_molecule": {"vibrations": "estimated", "entropy_of_adsorption_J_per_mol_K_at_250_C_and_1_bar": -228, "desorption": {"log10_prefactor_per_second_at_250_C": 19.8, "arrhenius_activation_energy_eV_at_250_C": {"r²SCAN+rVV10": 3.3, "rev-vdW-DF2": 2.69, "optB88-vdW": 2.51}, "log10_rate_constant_per_second": {"r²SCAN+rVV10": [-19.5, -12.0, -6.9], "rev-vdW-DF2": [-12.3, -6.1, -2.0], "optB88-vdW": [-10.1, -4.4, -0.5], "spread": [9.4, 7.6, 6.4]}}, "log10_share_of_sites_taken_if_it_did_not_react": {"r²SCAN+rVV10": [0.0, 0.0, 0.0], "rev-vdW-DF2": [0.0, 0.0, 0.0], "optB88-vdW": [0.0, 0.0, 0.0], "spread": [0.0, 0.0, 0.0]}}, "reactions": [{"equation": "Ru(tmm)(CO)₃ → Ru(tmm)(CO)₂* + CO*", "vibrations": "estimated", "over_its_transition_state_from_the_bound_molecule": {"log10_rate_constant_per_second": {"r²SCAN+rVV10": ["at once", "at once", "at once"], "rev-vdW-DF2": ["at once", "at once", "at once"], "optB88-vdW": ["at once", "at once", "at once"]}}, "log10_rate_per_site_per_second_if_it_were_the_only_reaction": {"r²SCAN+rVV10": [4.2, 4.2, 4.1], "rev-vdW-DF2": [4.2, 4.2, 4.1], "optB88-vdW": [4.2, 4.2, 4.1], "spread": [0.0, 0.0, 0.0]}}, {"equation": "Ru(tmm)(CO)₃ → its products* (Ru–C parted)", "note": "No barrier was found on the path to its product, so its rate is an upper limit.", "vibrations": "estimated", "log10_chance_that_a_colliding_molecule_reacts_before_it_leaves": {"r²SCAN+rVV10": [0.0, 0.0, 0.0], "rev-vdW-DF2": [0.0, 0.0, 0.0], "optB88-vdW": [0.0, 0.0, 0.0], "spread": [0.0, 0.0, 0.0]}, "log10_rate_per_site_per_second_if_it_were_the_only_reaction": {"r²SCAN+rVV10": [4.2, 4.2, 4.1], "rev-vdW-DF2": [4.2, 4.2, 4.1], "optB88-vdW": [4.2, 4.2, 4.1], "spread": [0.0, 0.0, 0.0]}}]}}, "run_times": ["annealing of the layer with the learned potential PET-MAD and D3(BJ), 2 runs (160 to 190 atoms): 788 to 936 s each on 16 vCPUs (AMD EPYC).", "search for the precursor's poses on the layer with the learned potential PET-MAD and D3(BJ), 2 runs (177 to 207 atoms): 700 to 788 s each on 16 vCPUs (Intel Xeon).", "search for the precursor's reaction in the layer with the learned potential PET-MAD and D3(BJ), 3 runs (177 to 207 atoms): 2,282 to 5,211 s each on 16 vCPUs (AMD EPYC, Intel Xeon).", "r²SCAN+rVV10 relaxation of a molecule in the DFT code, with the learned potential PET-MAD choosing the steps (17 atoms): 42 s on 8 vCPUs (AMD EPYC).", "r²SCAN+rVV10 single point of a molecule in the DFT code, with a search for lower electronic states (17 atoms): 45 s on 8 vCPUs (AMD EPYC).", "r²SCAN+rVV10 relaxation, with the learned potential PET-MAD choosing the steps, 20 runs (160 to 207 atoms): 106 to 1,879 s each on 16 vCPUs (AMD EPYC, Intel Xeon).", "anneals by molecular dynamics, and relaxations with a learned potential, and not DFT, 6 runs (177 to 207 atoms): 124 to 205 s each on one shared H100.", "r²SCAN+rVV10 single point, with a search for lower electronic states, 13 runs (160 to 207 atoms): 1,851 to 7,340 s each on 16 vCPUs (AMD EPYC, Intel Xeon).", "r²SCAN+rVV10 held relaxation, with the learned potential PET-MAD choosing the steps (207 atoms): 1,050 s on 16 vCPUs (Intel Xeon).", "r²SCAN+rVV10 search for a saddle in the DFT code, with the learned potential PET-MAD choosing the steps, 6 runs (177 to 207 atoms): 684 to 2,275 s each on 16 vCPUs (AMD EPYC, Intel Xeon).", "rev-vdW-DF2 single point, with a search for lower electronic states, 13 runs (160 to 207 atoms): 840 to 3,662 s each on 16 vCPUs (AMD EPYC, Intel Xeon).", "optB88-vdW single point, with a search for lower electronic states, 13 runs (160 to 207 atoms): 703 to 3,218 s each on 16 vCPUs (AMD EPYC, Intel Xeon).", "rev-vdW-DF2 single point of a molecule in the DFT code, with a search for lower electronic states (17 atoms): 36 s on 8 vCPUs (AMD EPYC).", "optB88-vdW single point of a molecule in the DFT code, with a search for lower electronic states (17 atoms): 38 s on 8 vCPUs (AMD EPYC)."]}